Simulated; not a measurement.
{"material": "amorphous Ga₀.₉In₀.₁O₁.₅ on 4H-SiC", "family": "amorphous insulators on GaN and silicon carbide", "design": {"channel": "4H-SiC", "host": "Ga", "guest": "In", "share": 0.1, "nitrogen": 0}, "what": "one periodic stack of amorphous Ga₀.₉In₀.₁O₁.₅ and 4H-SiC(0001), with two interfaces", "formula": "Ga41In5C120H24O81Si120", "method": "Quenched from the melt with the learned potential PET-MAD, and partly relaxed in r²SCAN with the channel's inner planes held. The barriers use this stack's line-up, HSE06 edges for the channel, and dielectric-dependent PBE0 edges for the vibrating glass. The channel is two mirrored halves, whose backs are capped with hydrogen and face each other across a gap.", "check_against_measurements": {"summary": "Barriers for holes were compared with 18 photoemission values from three groups, mostly of simple oxides on GaN. A change of insulator within one group's values was 0.63 eV off, against 1.03 eV for predicting no change, but among the metal oxides alone it was hardly better than predicting no change. Barriers for electrons failed the same check (1.6 eV off, no better than no change), and oxynitrides, the interface's own dipole and the other properties are unchecked.", "properties": {"barrier for holes": {"bar": "missed, with an error in a change of 0.63 eV, where 0.5 was allowed and predicting no change gives 1.03", "least_change_taken_as_resolved": "0.65 eV"}}, "failed": {"barrier for electrons": "an error in a change of 1.63 eV, against a bar of 0.50 and 1.60 for predicting no change"}}, "known_limit": "Against 12 measured cases on GaN and SiC, ten of this method's conduction edges were within about 0.8 eV, as often high as low. MgO's was about 3 eV too low, and that of an oxide of Al and Ti 1.5 eV too high. So a change in the barrier for electrons between insulators was no better than predicting none.", "caveats": ["By our own rule, a cell is partly crystallised if its cations' strongest Bragg peak is over half a perfect crystal's. Glassy ones have 0.15 to 0.4 of it, and some lie between.", "The hybrid's gaps of these glasses can miss those of real films by about 2 eV either way. Silica's is 9.9 eV against a measured 8.9 (Afanas'ev and Stesmans, 2000), and MgO's barriers on GaN are 2.3 eV for holes and 0.1 for electrons, against a measured 1.2 and 2.8 (Supardan and colleagues, 2019)."], "quench_ps": 13.8, "partly_crystallised": false, "strongest_bragg_peak_of_the_cations": 0.442, "barriers_ev": {"electrons": -1.008, "holes": 2.196}, "r2scan_gap_at_one_k_point_ev": 1.646, "largest_force_left_ev_angstrom": 0.149, "structure_from_learned_potential": {"lattice_angstrom": [[9.228, 5.328, 0.0], [-9.228, 5.328, 0.0], [0.0, 0.0, 45.675]], "sites_fractional": [["Si", 0.0025, 0.5046, 0.6006], ["Si", 0.1653, 0.8361, 0.5991], ["Si", 0.0013, 0.0037, 0.5996], ["Si", 0.1622, 0.3326, 0.6007], ["Si", 0.333, 0.6721, 0.6004], ["Si", 0.333, 0.1714, 0.5993], ["Si", 0.5015, 0.5021, 0.5993], ["Si", 0.663, 0.8349, 0.5986], ["Si", 0.4973, 0.0034, 0.5992], ["Si", 0.6635, 0.3341, 0.6006], ["Si", 0.8335, 0.6732, 0.5989], ["Si", 0.8333, 0.173, 0.6], ["C", 0.1661, 0.6697, 0.586], ["C", 0.3316, 0.0034, 0.586], ["C", 0.1666, 0.1703, 0.5858], ["C", 0.3316, 0.5016, 0.5877], ["C", 0.498, 0.8371, 0.5855], ["C", 0.4998, 0.3354, 0.5857], ["C", 0.6655, 0.6692, 0.5851], ["C", 0.8331, 0.004, 0.5869], ["C", 0.6655, 0.1692, 0.5862], ["C", 0.8327, 0.5022, 0.5875], ["C", 0.0005, 0.8372, 0.5853], ["C", 1.0, 0.3372, 0.5861], ["Si", 0.1664, 0.6669, 0.5449], ["Si", 0.3329, 0.0005, 0.5447], ["Si", 0.1667, 0.1674, 0.5448], ["Si", 0.3327, 0.5001, 0.5455], ["Si", 0.4994, 0.8339, 0.5446], ["Si", 0.5001, 0.3336, 0.5447], ["Si", 0.6663, 0.6669, 0.5444], ["Si", 0.8334, 0.0009, 0.5452], ["Si", 0.6665, 0.1671, 0.5449], ["Si", 0.8332, 0.5, 0.5455], ["Si", 0.0002, 0.834, 0.5445], ["Si", 0.0001, 0.3341, 0.545], ["C", 0.1667, 0.5, 0.5312], ["C", 0.3333, 0.8333, 0.5312], ["C", 0.1667, 1.0, 0.5312], ["C", 0.3333, 0.3333, 0.5312], ["C", 0.5, 0.6667, 0.5312], ["C", 0.5, 0.1667, 0.5312], ["C", 0.6667, 0.5, 0.5312], ["C", 0.8333, 0.8333, 0.5312], ["C", 0.6667, 1.0, 0.5312], ["C", 0.8333, 0.3333, 0.5312], ["C", 0.0, 0.6667, 0.5312], ["C", 0.0, 0.1667, 0.5312], ["Si", 0.1667, 0.5, 0.4897], ["Si", 0.3333, 0.8333, 0.4897], ["Si", 0.1667, 1.0, 0.4897], ["Si", 0.3333, 0.3333, 0.4897], ["Si", 0.5, 0.6667, 0.4897], ["Si", 0.5, 0.1667, 0.4897], ["Si", 0.6667, 0.5, 0.4897], ["Si", 0.8333, 0.8333, 0.4897], ["Si", 0.6667, 1.0, 0.4897], ["Si", 0.8333, 0.3333, 0.4897], ["Si", 0.0, 0.6667, 0.4897], ["Si", 0.0, 0.1667, 0.4897], ["C", 0.1667, 0.6667, 0.4759], ["C", 0.3333, 0.0, 0.4759], ["C", 0.1667, 0.1667, 0.4759], ["C", 0.3333, 0.5, 0.4759], ["C", 0.5, 0.8333, 0.4759], ["C", 0.5, 0.3333, 0.4759], ["C", 0.6667, 0.6667, 0.4759], ["C", 0.8333, 0.0, 0.4759], ["C", 0.6667, 0.1667, 0.4759], ["C", 0.8333, 0.5, 0.4759], ["C", 0.0, 0.8333, 0.4759], ["C", 0.0, 0.3333, 0.4759], ["Si", 0.1667, 0.6667, 0.4346], ["Si", 0.3333, 0.0, 0.4346], ["Si", 0.1667, 0.1667, 0.4346], ["Si", 0.3333, 0.5, 0.4346], ["Si", 0.5, 0.8333, 0.4346], ["Si", 0.5, 0.3333, 0.4346], ["Si", 0.6667, 0.6667, 0.4346], ["Si", 0.8333, 0.0, 0.4346], ["Si", 0.6667, 0.1667, 0.4346], ["Si", 0.8333, 0.5, 0.4346], ["Si", 0.0, 0.8333, 0.4346], ["Si", 0.0, 0.3333, 0.4346], ["C", 1.0, 0.5, 0.4209], ["C", 0.1667, 0.8333, 0.4209], ["C", 0.0, 0.0, 0.4209], ["C", 0.1667, 0.3333, 0.4209], ["C", 0.3333, 0.6667, 0.4209], ["C", 0.3333, 0.1667, 0.4209], ["C", 0.5, 0.5, 0.4209], ["C", 0.6667, 0.8333, 0.4209], ["C", 0.5, 1.0, 0.4209], ["C", 0.6667, 0.3333, 0.4209], ["C", 0.8333, 0.6667, 0.4209], ["C", 0.8333, 0.1667, 0.4209], ["Si", 1.0, 0.5, 0.3795], ["Si", 0.1667, 0.8333, 0.3795], ["Si", 0.0, 0.0, 0.3795], ["Si", 0.1667, 0.3333, 0.3795], ["Si", 0.3333, 0.6667, 0.3795], ["Si", 0.3333, 0.1667, 0.3795], ["Si", 0.5, 0.5, 0.3795], ["Si", 0.6667, 0.8333, 0.3795], ["Si", 0.5, 1.0, 0.3795], ["Si", 0.6667, 0.3333, 0.3795], ["Si", 0.8333, 0.6667, 0.3795], ["Si", 0.8333, 0.1667, 0.3795], ["C", 0.1667, 0.6667, 0.3657], ["C", 0.3333, 0.0, 0.3657], ["C", 0.1667, 0.1667, 0.3657], ["C", 0.3333, 0.5, 0.3657], ["C", 0.5, 0.8333, 0.3657], ["C", 0.5, 0.3333, 0.3657], ["C", 0.6667, 0.6667, 0.3657], ["C", 0.8333, 0.0, 0.3657], ["C", 0.6667, 0.1667, 0.3657], ["C", 0.8333, 0.5, 0.3657], ["C", 0.0, 0.8333, 0.3657], ["C", 0.0, 0.3333, 0.3657], ["H", 0.1667, 0.6667, 0.3422], ["H", 0.3333, 0.0, 0.3422], ["H", 0.1667, 0.1667, 0.3422], ["H", 0.3333, 0.5, 0.3422], ["H", 0.5, 0.8333, 0.3422], ["H", 0.5, 0.3333, 0.3422], ["H", 0.6667, 0.6667, 0.3422], ["H", 0.8333, 0.0, 0.3422], ["H", 0.6667, 0.1667, 0.3422], ["H", 0.8333, 0.5, 0.3422], ["H", 0.0, 0.8333, 0.3422], ["H", 0.0, 0.3333, 0.3422], ["Si", 0.9964, 0.4987, 0.9992], ["Si", 0.167, 0.8404, 0.9974], ["Si", 0.997, 1.0, 0.9998], ["Si", 0.1641, 0.3316, 0.9993], ["Si", 0.3332, 0.668, 0.0011], ["Si", 0.3348, 0.1653, 0.9992], ["Si", 0.4992, 0.4997, 0.0013], ["Si", 0.6666, 0.8358, 0.0011], ["Si", 0.5, 0.9999, 0.0005], ["Si", 0.6659, 0.3358, 0.0005], ["Si", 0.8319, 0.6699, 0.9999], ["Si", 0.8334, 0.1696, 0.9989], ["C", 0.1646, 0.6691, 0.012], ["C", 0.3331, 0.0004, 0.014], ["C", 0.1666, 0.1659, 0.0127], ["C", 0.3311, 0.4988, 0.0138], ["C", 0.4995, 0.8335, 0.0145], ["C", 0.4988, 0.3331, 0.0139], ["C", 0.6656, 0.6679, 0.0146], ["C", 0.8328, 0.003, 0.0137], ["C", 0.6678, 0.1698, 0.0136], ["C", 0.8323, 0.5024, 0.0133], ["C", 0.9988, 0.8348, 0.0133], ["C", 0.9996, 0.3344, 0.0138], ["Si", 0.1661, 0.6674, 0.0543], ["Si", 0.3329, 0.9998, 0.0549], ["Si", 0.1667, 0.1664, 0.0546], ["Si", 0.3326, 0.4994, 0.0551], ["Si", 0.4999, 0.8333, 0.0554], ["Si", 0.4996, 0.3328, 0.0552], ["Si", 0.6667, 0.667, 0.0554], ["Si", 0.8334, 0.0008, 0.055], ["Si", 0.6672, 0.1675, 0.0549], ["Si", 0.8333, 0.5004, 0.0549], ["Si", 0.0, 0.8337, 0.0547], ["Si", 0.9999, 0.3335, 0.0548], ["C", 0.1667, 0.5, 0.0688], ["C", 0.3333, 0.8333, 0.0688], ["C", 0.1667, 1.0, 0.0688], ["C", 0.3333, 0.3333, 0.0688], ["C", 0.5, 0.6667, 0.0688], ["C", 0.5, 0.1667, 0.0688], ["C", 0.6667, 0.5, 0.0688], ["C", 0.8333, 0.8333, 0.0688], ["C", 0.6667, 1.0, 0.0688], ["C", 0.8333, 0.3333, 0.0688], ["C", 0.0, 0.6667, 0.0688], ["C", 0.0, 0.1667, 0.0688], ["Si", 0.1667, 0.5, 0.1103], ["Si", 0.3333, 0.8333, 0.1103], ["Si", 0.1667, 1.0, 0.1103], ["Si", 0.3333, 0.3333, 0.1103], ["Si", 0.5, 0.6667, 0.1103], ["Si", 0.5, 0.1667, 0.1103], ["Si", 0.6667, 0.5, 0.1103], ["Si", 0.8333, 0.8333, 0.1103], ["Si", 0.6667, 1.0, 0.1103], ["Si", 0.8333, 0.3333, 0.1103], ["Si", 0.0, 0.6667, 0.1103], ["Si", 0.0, 0.1667, 0.1103], ["C", 0.1667, 0.6667, 0.1241], ["C", 0.3333, 0.0, 0.1241], ["C", 0.1667, 0.1667, 0.1241], ["C", 0.3333, 0.5, 0.1241], ["C", 0.5, 0.8333, 0.1241], ["C", 0.5, 0.3333, 0.1241], ["C", 0.6667, 0.6667, 0.1241], ["C", 0.8333, 0.0, 0.1241], ["C", 0.6667, 0.1667, 0.1241], ["C", 0.8333, 0.5, 0.1241], ["C", 0.0, 0.8333, 0.1241], ["C", 0.0, 0.3333, 0.1241], ["Si", 0.1667, 0.6667, 0.1654], ["Si", 0.3333, 0.0, 0.1654], ["Si", 0.1667, 0.1667, 0.1654], ["Si", 0.3333, 0.5, 0.1654], ["Si", 0.5, 0.8333, 0.1654], ["Si", 0.5, 0.3333, 0.1654], ["Si", 0.6667, 0.6667, 0.1654], ["Si", 0.8333, 0.0, 0.1654], ["Si", 0.6667, 0.1667, 0.1654], ["Si", 0.8333, 0.5, 0.1654], ["Si", 0.0, 0.8333, 0.1654], ["Si", 0.0, 0.3333, 0.1654], ["C", 1.0, 0.5, 0.179], ["C", 0.1667, 0.8333, 0.179], ["C", 0.0, 0.0, 0.179], ["C", 0.1667, 0.3333, 0.179], ["C", 0.3333, 0.6667, 0.179], ["C", 0.3333, 0.1667, 0.179], ["C", 0.5, 0.5, 0.179], ["C", 0.6667, 0.8333, 0.179], ["C", 0.5, 1.0, 0.179], ["C", 0.6667, 0.3333, 0.179], ["C", 0.8333, 0.6667, 0.179], ["C", 0.8333, 0.1667, 0.179], ["Si", 1.0, 0.5, 0.2205], ["Si", 0.1667, 0.8333, 0.2205], ["Si", 0.0, 0.0, 0.2205], ["Si", 0.1667, 0.3333, 0.2205], ["Si", 0.3333, 0.6667, 0.2205], ["Si", 0.3333, 0.1667, 0.2205], ["Si", 0.5, 0.5, 0.2205], ["Si", 0.6667, 0.8333, 0.2205], ["Si", 0.5, 1.0, 0.2205], ["Si", 0.6667, 0.3333, 0.2205], ["Si", 0.8333, 0.6667, 0.2205], ["Si", 0.8333, 0.1667, 0.2205], ["C", 0.1667, 0.6667, 0.2343], ["C", 0.3333, 0.0, 0.2343], ["C", 0.1667, 0.1667, 0.2343], ["C", 0.3333, 0.5, 0.2343], ["C", 0.5, 0.8333, 0.2343], ["C", 0.5, 0.3333, 0.2343], ["C", 0.6667, 0.6667, 0.2343], ["C", 0.8333, 0.0, 0.2343], ["C", 0.6667, 0.1667, 0.2343], ["C", 0.8333, 0.5, 0.2343], ["C", 0.0, 0.8333, 0.2343], ["C", 0.0, 0.3333, 0.2343], ["H", 0.1667, 0.6667, 0.2577], ["H", 0.3333, 0.0, 0.2577], ["H", 0.1667, 0.1667, 0.2577], ["H", 0.3333, 0.5, 0.2577], ["H", 0.5, 0.8333, 0.2577], ["H", 0.5, 0.3333, 0.2577], ["H", 0.6667, 0.6667, 0.2577], ["H", 0.8333, 0.0, 0.2577], ["H", 0.6667, 0.1667, 0.2577], ["H", 0.8333, 0.5, 0.2577], ["H", 0.0, 0.8333, 0.2577], ["H", 0.0, 0.3333, 0.2577], ["O", 0.1624, 0.8377, 0.6353], ["O", 0.1576, 0.5031, 0.6824], ["O", 0.6557, 0.6728, 0.9235], ["O", 0.9919, 0.3206, 0.9172], ["O", 0.4155, 0.3278, 0.818], ["In", 0.5014, 0.1669, 0.8803], ["Ga", 0.7664, 0.7338, 0.8425], ["Ga", 0.8295, 0.8392, 0.9389], ["O", 0.9939, 0.1681, 0.6866], ["O", 0.3319, 0.3364, 0.682], ["O", 0.1767, 0.3763, 0.7336], ["O", 0.9651, 0.5646, 0.8008], ["Ga", 0.0252, 0.2002, 0.7286], ["Ga", 0.9993, 0.1638, 0.9362], ["O", 0.2166, 0.4184, 0.806], ["In", 0.1655, 0.5036, 0.9383], ["O", 0.2391, 0.7538, 0.8438], ["Ga", 0.3015, 0.477, 0.7006], ["O", 0.5321, 0.0223, 0.7311], ["O", 0.4897, 0.1721, 0.6809], ["O", 0.3791, 0.5828, 0.9132], ["O", 0.0083, 0.8484, 0.9133], ["O", 0.5262, 0.6912, 0.6808], ["In", 0.2703, 0.6195, 0.8742], ["O", 0.1678, 0.0112, 0.6784], ["O", 0.8601, 0.209, 0.7421], ["O", 0.6622, 0.3385, 0.8542], ["O", 0.3468, 0.1607, 0.9633], ["O", 0.6656, 0.8321, 0.965], ["O", 0.0696, 0.4677, 0.8535], ["Ga", 0.5083, 0.3561, 0.6632], ["Ga", 0.0587, 0.3213, 0.8319], ["Ga", 0.9998, 0.8483, 0.6604], ["Ga", 0.4878, 0.1711, 0.7229], ["O", 0.7328, 0.9133, 0.7264], ["Ga", 0.1706, 0.1746, 0.6612], ["O", 0.664, 0.5253, 0.6818], ["O", 0.8207, 0.6723, 0.9638], ["Ga", 0.9986, 0.3453, 0.6614], ["O", 0.4611, 0.6542, 0.7928], ["O", 0.5484, 0.3981, 0.9062], ["Ga", 0.155, 0.667, 0.6655], ["O", 0.8404, 0.1766, 0.9629], ["Ga", 0.5106, 0.5438, 0.8921], ["In", 0.2703, 0.5336, 0.7666], ["O", 0.6519, 0.0056, 0.6765], ["Ga", 0.325, 0.9986, 0.6628], ["O", 0.6561, 0.2068, 0.9156], ["Ga", 0.6703, 0.6761, 0.6564], ["O", 0.3191, 0.0729, 0.7434], ["O", 0.6565, 0.2679, 0.7953], ["Ga", 0.0421, 0.6117, 0.8364], ["Ga", 0.6249, 0.8224, 0.7991], ["O", 0.1385, 0.3097, 0.6367], ["Ga", 0.918, 0.0153, 0.8199], ["O", 0.8329, 0.3159, 0.6845], ["Ga", 0.5034, 0.1364, 0.9431], ["In", 0.3706, 0.912, 0.7617], ["O", 0.5303, 0.0375, 0.844], ["Ga", 0.4254, 0.5071, 0.8197], ["O", 0.1084, 0.0896, 0.8009], ["O", 0.6481, 0.3397, 0.7293], ["O", 0.3352, 0.1795, 0.6356], ["O", 0.5076, 0.9995, 0.9656], ["Ga", 0.3339, 0.9463, 0.8337], ["O", 0.6577, 0.5794, 0.8151], ["O", 0.334, 0.6887, 0.6358], ["Ga", 0.8182, 0.3434, 0.7248], ["Ga", 0.1665, 0.0211, 0.7693], ["O", 0.0148, 0.0096, 0.6352], ["Ga", 0.009, 0.6804, 0.905], ["O", 0.2804, 0.9601, 0.7964], ["O", 0.6868, 0.6184, 0.8729], ["O", 0.4063, 0.5478, 0.8581], ["O", 0.646, 0.3188, 0.6366], ["O", 0.8351, 0.1956, 0.6358], ["Ga", 0.0265, 0.6516, 0.7659], ["O", 0.1422, 0.1321, 0.9144], ["O", 0.9858, 0.9982, 0.9636], ["Ga", 0.6661, 0.5046, 0.9412], ["O", 0.5969, 0.9747, 0.7852], ["Ga", 0.2395, 0.1753, 0.8318], ["O", 0.9495, 0.9044, 0.8497], ["O", 0.506, 0.5044, 0.9652], ["O", 0.7577, 0.6851, 0.7317], ["O", 0.8338, 0.5088, 0.9177], ["O", 0.0201, 0.5086, 0.6366], ["Ga", 0.831, 0.5975, 0.7056], ["Ga", 0.0054, 0.0027, 0.8868], ["Ga", 0.6709, 0.1805, 0.6608], ["O", 0.8312, 0.8364, 0.6789], ["O", 0.6443, 0.8203, 0.634], ["O", 0.8714, 0.1695, 0.819], ["O", 0.9853, 0.4865, 0.9634], ["Ga", 0.4881, 0.83, 0.6608], ["O", 0.813, 0.9028, 0.784], ["Ga", 0.8328, 0.321, 0.9356], ["O", 0.3427, 0.6631, 0.965], ["Ga", 0.5051, 0.6693, 0.9467], ["O", 0.2186, 0.6943, 0.759], ["O", 0.1653, 0.8594, 0.9624], ["Ga", 0.8801, 0.8614, 0.75], ["Ga", 0.606, 0.7075, 0.7177], ["O", 0.7027, 0.8656, 0.8352], ["O", 0.0957, 0.1909, 0.8521], ["O", 0.0346, 0.0466, 0.7415], ["Ga", 0.6202, 0.3878, 0.8168], ["O", 0.4913, 0.0082, 0.6354], ["O", 0.1652, 0.6567, 0.9086], ["Ga", 0.7434, 0.4843, 0.8809], ["O", 0.521, 0.503, 0.6349], ["O", 0.9276, 0.5386, 0.733], ["Ga", 0.677, 0.1363, 0.8166], ["O", 0.9986, 0.6944, 0.6817], ["Ga", 0.692, 0.0357, 0.7486], ["Ga", 0.8115, 0.9935, 0.6853], ["O", 0.1561, 0.3251, 0.9633], ["O", 0.6623, 0.3405, 0.9637], ["O", 0.2981, 0.0739, 0.855], ["O", 0.3624, 0.0433, 0.9142], ["O", 0.0282, 0.8235, 0.7614], ["O", 0.8368, 0.6974, 0.6341], ["O", 0.8606, 0.9915, 0.9128], ["Ga", 0.1945, 0.009, 0.9355], ["O", 0.3266, 0.836, 0.6796], ["O", 0.9342, 0.6297, 0.8658], ["O", 0.4233, 0.5945, 0.7314]]}, "structure_after_r2scan": {"lattice_angstrom": [[9.228, 5.328, 0.0], [-9.228, 5.328, 0.0], [0.0, 0.0, 45.675]], "sites_fractional": [["Si", 0.003, 0.5, 0.6007], ["Si", 0.1665, 0.8322, 0.5992], ["Si", 0.0017, 0.9992, 0.5998], ["Si", 0.162, 0.3278, 0.601], ["Si", 0.3332, 0.6679, 0.6008], ["Si", 0.3338, 0.1676, 0.5994], ["Si", 0.5021, 0.4982, 0.5994], ["Si", 0.6635, 0.8304, 0.599], ["Si", 0.4981, 0.999, 0.5995], ["Si", 0.6637, 0.3297, 0.6007], ["Si", 0.8342, 0.6685, 0.5988], ["Si", 0.8334, 0.1684, 0.5998], ["C", 0.1667, 0.6661, 0.5862], ["C", 0.3327, 0.0001, 0.5863], ["C", 0.167, 0.1664, 0.5861], ["C", 0.3319, 0.498, 0.5882], ["C", 0.4986, 0.8332, 0.5859], ["C", 0.5002, 0.332, 0.5858], ["C", 0.6662, 0.6656, 0.5853], ["C", 0.8333, 0.9998, 0.5872], ["C", 0.6657, 0.1652, 0.5863], ["C", 0.8332, 0.4981, 0.5877], ["C", 0.0012, 0.8333, 0.5855], ["C", 0.0002, 0.3333, 0.5862], ["Si", 0.1665, 0.6663, 0.545], ["Si", 0.3331, 0.0, 0.5448], ["Si", 0.1668, 0.1668, 0.5449], ["Si", 0.3327, 0.4994, 0.5456], ["Si", 0.4995, 0.8333, 0.5448], ["Si", 0.5001, 0.333, 0.5447], ["Si", 0.6664, 0.6663, 0.5445], ["Si", 0.8334, 0.0, 0.5452], ["Si", 0.6664, 0.1664, 0.5449], ["Si", 0.8332, 0.4992, 0.5454], ["Si", 0.0004, 0.8335, 0.5446], ["Si", 0.0003, 0.3335, 0.545], ["C", 0.1667, 0.5, 0.5312], ["C", 0.3333, 0.8333, 0.5312], ["C", 0.1667, 1.0, 0.5312], ["C", 0.3333, 0.3333, 0.5312], ["C", 0.5, 0.6667, 0.5312], ["C", 0.5, 0.1667, 0.5312], ["C", 0.6667, 0.5, 0.5312], ["C", 0.8333, 0.8333, 0.5312], ["C", 0.6667, 1.0, 0.5312], ["C", 0.8333, 0.3333, 0.5312], ["C", 0.0, 0.6667, 0.5312], ["C", 0.0, 0.1667, 0.5312], ["Si", 0.1667, 0.5, 0.4897], ["Si", 0.3333, 0.8333, 0.4897], ["Si", 0.1667, 1.0, 0.4897], ["Si", 0.3333, 0.3333, 0.4897], ["Si", 0.5, 0.6667, 0.4897], ["Si", 0.5, 0.1667, 0.4897], ["Si", 0.6667, 0.5, 0.4897], ["Si", 0.8333, 0.8333, 0.4897], ["Si", 0.6667, 1.0, 0.4897], ["Si", 0.8333, 0.3333, 0.4897], ["Si", 0.0, 0.6667, 0.4897], ["Si", 0.0, 0.1667, 0.4897], ["C", 0.1667, 0.6667, 0.4759], ["C", 0.3333, 0.0, 0.4759], ["C", 0.1667, 0.1667, 0.4759], ["C", 0.3333, 0.5, 0.4759], ["C", 0.5, 0.8333, 0.4759], ["C", 0.5, 0.3333, 0.4759], ["C", 0.6667, 0.6667, 0.4759], ["C", 0.8333, 0.0, 0.4759], ["C", 0.6667, 0.1667, 0.4759], ["C", 0.8333, 0.5, 0.4759], ["C", 0.0, 0.8333, 0.4759], ["C", 0.0, 0.3333, 0.4759], ["Si", 0.1667, 0.6667, 0.4346], ["Si", 0.3333, 0.0, 0.4346], ["Si", 0.1667, 0.1667, 0.4346], ["Si", 0.3333, 0.5, 0.4346], ["Si", 0.5, 0.8333, 0.4346], ["Si", 0.5, 0.3333, 0.4346], ["Si", 0.6667, 0.6667, 0.4346], ["Si", 0.8333, 0.0, 0.4346], ["Si", 0.6667, 0.1667, 0.4346], ["Si", 0.8333, 0.5, 0.4346], ["Si", 0.0, 0.8333, 0.4346], ["Si", 0.0, 0.3333, 0.4346], ["C", 1.0, 0.5, 0.4209], ["C", 0.1667, 0.8333, 0.4209], ["C", 0.0, 0.0, 0.4209], ["C", 0.1667, 0.3333, 0.4209], ["C", 0.3333, 0.6667, 0.4209], ["C", 0.3333, 0.1667, 0.4209], ["C", 0.5, 0.5, 0.4209], ["C", 0.6667, 0.8333, 0.4209], ["C", 0.5, 1.0, 0.4209], ["C", 0.6667, 0.3333, 0.4209], ["C", 0.8333, 0.6667, 0.4209], ["C", 0.8333, 0.1667, 0.4209], ["Si", 1.0, 0.5, 0.3795], ["Si", 0.1667, 0.8333, 0.3795], ["Si", 0.0, 0.0, 0.3795], ["Si", 0.1667, 0.3333, 0.3795], ["Si", 0.3333, 0.6667, 0.3795], ["Si", 0.3333, 0.1667, 0.3795], ["Si", 0.5, 0.5, 0.3795], ["Si", 0.6667, 0.8333, 0.3795], ["Si", 0.5, 1.0, 0.3795], ["Si", 0.6667, 0.3333, 0.3795], ["Si", 0.8333, 0.6667, 0.3795], ["Si", 0.8333, 0.1667, 0.3795], ["C", 0.1667, 0.6667, 0.3657], ["C", 0.3333, 0.0, 0.3657], ["C", 0.1667, 0.1667, 0.3657], ["C", 0.3333, 0.5, 0.3657], ["C", 0.5, 0.8333, 0.3657], ["C", 0.5, 0.3333, 0.3657], ["C", 0.6667, 0.6667, 0.3657], ["C", 0.8333, 0.0, 0.3657], ["C", 0.6667, 0.1667, 0.3657], ["C", 0.8333, 0.5, 0.3657], ["C", 0.0, 0.8333, 0.3657], ["C", 0.0, 0.3333, 0.3657], ["H", 0.1667, 0.6667, 0.3422], ["H", 0.3333, 0.0, 0.3422], ["H", 0.1667, 0.1667, 0.3422], ["H", 0.3333, 0.5, 0.3422], ["H", 0.5, 0.8333, 0.3422], ["H", 0.5, 0.3333, 0.3422], ["H", 0.6667, 0.6667, 0.3422], ["H", 0.8333, 0.0, 0.3422], ["H", 0.6667, 0.1667, 0.3422], ["H", 0.8333, 0.5, 0.3422], ["H", 0.0, 0.8333, 0.3422], ["H", 0.0, 0.3333, 0.3422], ["Si", 0.9991, 0.4975, 0.9993], ["Si", 0.1684, 0.838, 0.9983], ["Si", 0.9973, 0.999, 0.0002], ["Si", 0.1655, 0.3302, 0.9994], ["Si", 0.334, 0.6675, 0.0007], ["Si", 0.3353, 0.1637, 0.999], ["Si", 0.4998, 0.5003, 0.002], ["Si", 0.6667, 0.8353, 0.0013], ["Si", 0.5018, 0.002, 1.0], ["Si", 0.6668, 0.3348, 0.0012], ["Si", 0.8338, 0.6698, 0.0004], ["Si", 0.8337, 0.169, 0.9992], ["C", 0.1659, 0.6677, 0.0122], ["C", 0.3341, 0.9996, 0.0141], ["C", 0.1674, 0.1648, 0.0126], ["C", 0.3316, 0.4987, 0.0138], ["C", 0.4998, 0.8339, 0.0139], ["C", 0.4991, 0.3329, 0.0139], ["C", 0.6672, 0.6681, 0.0147], ["C", 0.8328, 0.002, 0.0137], ["C", 0.6685, 0.1694, 0.0139], ["C", 0.8344, 0.5021, 0.0132], ["C", 0.0001, 0.8343, 0.0134], ["C", 0.0009, 0.3332, 0.0138], ["Si", 0.1664, 0.667, 0.0544], ["Si", 0.3332, 0.9997, 0.0549], ["Si", 0.1668, 0.166, 0.0546], ["Si", 0.3324, 0.4994, 0.0551], ["Si", 0.4997, 0.8335, 0.0552], ["Si", 0.4994, 0.3325, 0.0552], ["Si", 0.667, 0.6671, 0.0555], ["Si", 0.8332, 0.0006, 0.0551], ["Si", 0.6672, 0.1673, 0.0551], ["Si", 0.8337, 0.5004, 0.0549], ["Si", 0.0001, 0.8336, 0.0548], ["Si", 0.0001, 0.3332, 0.0549], ["C", 0.1667, 0.5, 0.0688], ["C", 0.3333, 0.8333, 0.0688], ["C", 0.1667, 1.0, 0.0688], ["C", 0.3333, 0.3333, 0.0688], ["C", 0.5, 0.6667, 0.0688], ["C", 0.5, 0.1667, 0.0688], ["C", 0.6667, 0.5, 0.0688], ["C", 0.8333, 0.8333, 0.0688], ["C", 0.6667, 1.0, 0.0688], ["C", 0.8333, 0.3333, 0.0688], ["C", 0.0, 0.6667, 0.0688], ["C", 0.0, 0.1667, 0.0688], ["Si", 0.1667, 0.5, 0.1103], ["Si", 0.3333, 0.8333, 0.1103], ["Si", 0.1667, 1.0, 0.1103], ["Si", 0.3333, 0.3333, 0.1103], ["Si", 0.5, 0.6667, 0.1103], ["Si", 0.5, 0.1667, 0.1103], ["Si", 0.6667, 0.5, 0.1103], ["Si", 0.8333, 0.8333, 0.1103], ["Si", 0.6667, 1.0, 0.1103], ["Si", 0.8333, 0.3333, 0.1103], ["Si", 0.0, 0.6667, 0.1103], ["Si", 0.0, 0.1667, 0.1103], ["C", 0.1667, 0.6667, 0.1241], ["C", 0.3333, 0.0, 0.1241], ["C", 0.1667, 0.1667, 0.1241], ["C", 0.3333, 0.5, 0.1241], ["C", 0.5, 0.8333, 0.1241], ["C", 0.5, 0.3333, 0.1241], ["C", 0.6667, 0.6667, 0.1241], ["C", 0.8333, 0.0, 0.1241], ["C", 0.6667, 0.1667, 0.1241], ["C", 0.8333, 0.5, 0.1241], ["C", 0.0, 0.8333, 0.1241], ["C", 0.0, 0.3333, 0.1241], ["Si", 0.1667, 0.6667, 0.1654], ["Si", 0.3333, 0.0, 0.1654], ["Si", 0.1667, 0.1667, 0.1654], ["Si", 0.3333, 0.5, 0.1654], ["Si", 0.5, 0.8333, 0.1654], ["Si", 0.5, 0.3333, 0.1654], ["Si", 0.6667, 0.6667, 0.1654], ["Si", 0.8333, 0.0, 0.1654], ["Si", 0.6667, 0.1667, 0.1654], ["Si", 0.8333, 0.5, 0.1654], ["Si", 0.0, 0.8333, 0.1654], ["Si", 0.0, 0.3333, 0.1654], ["C", 1.0, 0.5, 0.179], ["C", 0.1667, 0.8333, 0.179], ["C", 0.0, 0.0, 0.179], ["C", 0.1667, 0.3333, 0.179], ["C", 0.3333, 0.6667, 0.179], ["C", 0.3333, 0.1667, 0.179], ["C", 0.5, 0.5, 0.179], ["C", 0.6667, 0.8333, 0.179], ["C", 0.5, 1.0, 0.179], ["C", 0.6667, 0.3333, 0.179], ["C", 0.8333, 0.6667, 0.179], ["C", 0.8333, 0.1667, 0.179], ["Si", 1.0, 0.5, 0.2205], ["Si", 0.1667, 0.8333, 0.2205], ["Si", 0.0, 0.0, 0.2205], ["Si", 0.1667, 0.3333, 0.2205], ["Si", 0.3333, 0.6667, 0.2205], ["Si", 0.3333, 0.1667, 0.2205], ["Si", 0.5, 0.5, 0.2205], ["Si", 0.6667, 0.8333, 0.2205], ["Si", 0.5, 1.0, 0.2205], ["Si", 0.6667, 0.3333, 0.2205], ["Si", 0.8333, 0.6667, 0.2205], ["Si", 0.8333, 0.1667, 0.2205], ["C", 0.1667, 0.6667, 0.2343], ["C", 0.3333, 0.0, 0.2343], ["C", 0.1667, 0.1667, 0.2343], ["C", 0.3333, 0.5, 0.2343], ["C", 0.5, 0.8333, 0.2343], ["C", 0.5, 0.3333, 0.2343], ["C", 0.6667, 0.6667, 0.2343], ["C", 0.8333, 0.0, 0.2343], ["C", 0.6667, 0.1667, 0.2343], ["C", 0.8333, 0.5, 0.2343], ["C", 0.0, 0.8333, 0.2343], ["C", 0.0, 0.3333, 0.2343], ["H", 0.1667, 0.6667, 0.2577], ["H", 0.3333, 0.0, 0.2577], ["H", 0.1667, 0.1667, 0.2577], ["H", 0.3333, 0.5, 0.2577], ["H", 0.5, 0.8333, 0.2577], ["H", 0.5, 0.3333, 0.2577], ["H", 0.6667, 0.6667, 0.2577], ["H", 0.8333, 0.0, 0.2577], ["H", 0.6667, 0.1667, 0.2577], ["H", 0.8333, 0.5, 0.2577], ["H", 0.0, 0.8333, 0.2577], ["H", 0.0, 0.3333, 0.2577], ["O", 0.167, 0.8319, 0.6357], ["O", 0.1594, 0.4894, 0.6829], ["O", 0.6585, 0.6761, 0.9224], ["O", 0.0025, 0.3095, 0.9174], ["O", 0.4253, 0.2771, 0.8189], ["In", 0.5026, 0.0801, 0.8785], ["Ga", 0.7996, 0.6749, 0.8459], ["Ga", 0.8237, 0.841, 0.9401], ["O", 0.9952, 0.1479, 0.6875], ["O", 0.3318, 0.3223, 0.6818], ["O", 0.1799, 0.3508, 0.734], ["O", 0.9664, 0.5181, 0.7969], ["Ga", 0.0296, 0.1739, 0.7289], ["Ga", 0.0218, 0.1593, 0.9358], ["O", 0.2304, 0.3719, 0.8067], ["In", 0.1706, 0.5022, 0.9374], ["O", 0.2489, 0.7009, 0.8368], ["Ga", 0.3002, 0.4587, 0.7014], ["O", 0.5381, 0.9993, 0.7327], ["O", 0.4931, 0.1577, 0.6814], ["O", 0.3824, 0.5705, 0.9124], ["O", 0.0342, 0.8354, 0.9097], ["O", 0.5307, 0.6801, 0.6815], ["In", 0.2696, 0.5768, 0.8713], ["O", 0.169, 0.9987, 0.6784], ["O", 0.8616, 0.1798, 0.7419], ["O", 0.6434, 0.2796, 0.8586], ["O", 0.3476, 0.1564, 0.9632], ["O", 0.6645, 0.8301, 0.9648], ["O", 0.069, 0.4214, 0.851], ["Ga", 0.5057, 0.3416, 0.6622], ["Ga", 0.075, 0.2727, 0.8327], ["Ga", 0.0026, 0.8362, 0.66], ["Ga", 0.4935, 0.1487, 0.7232], ["O", 0.7378, 0.8874, 0.7271], ["Ga", 0.1695, 0.1616, 0.6611], ["O", 0.6624, 0.5075, 0.6819], ["O", 0.8229, 0.6732, 0.9638], ["Ga", 0.999, 0.3357, 0.6609], ["O", 0.4769, 0.6023, 0.7932], ["O", 0.542, 0.386, 0.9146], ["Ga", 0.1612, 0.6547, 0.6649], ["O", 0.8397, 0.174, 0.9634], ["Ga", 0.5231, 0.5326, 0.8932], ["In", 0.2832, 0.4965, 0.7687], ["O", 0.655, 0.9938, 0.6775], ["Ga", 0.327, 0.9866, 0.6633], ["O", 0.6659, 0.2135, 0.9145], ["Ga", 0.6715, 0.664, 0.6562], ["O", 0.313, 0.0414, 0.7385], ["O", 0.6799, 0.2206, 0.7997], ["Ga", 0.0468, 0.5658, 0.8323], ["Ga", 0.6439, 0.7672, 0.7991], ["O", 0.1357, 0.2993, 0.6371], ["Ga", 0.9226, 0.9531, 0.8198], ["O", 0.8327, 0.3011, 0.6844], ["Ga", 0.5103, 0.1537, 0.9433], ["In", 0.3388, 0.8574, 0.7491], ["O", 0.5395, 0.9706, 0.8429], ["Ga", 0.448, 0.4621, 0.8213], ["O", 0.1203, 0.0408, 0.8029], ["O", 0.6512, 0.3115, 0.7327], ["O", 0.3373, 0.1738, 0.6359], ["O", 0.5145, 0.0116, 0.9651], ["Ga", 0.348, 0.8936, 0.8269], ["O", 0.6682, 0.5229, 0.8181], ["O", 0.3335, 0.6834, 0.6366], ["Ga", 0.8185, 0.3138, 0.7252], ["Ga", 0.1798, 0.9916, 0.7692], ["O", 0.0166, 0.0006, 0.6356], ["Ga", 0.0062, 0.6583, 0.8977], ["O", 0.307, 0.9267, 0.79], ["O", 0.6938, 0.5635, 0.876], ["O", 0.4172, 0.5125, 0.8584], ["O", 0.6446, 0.3089, 0.6368], ["O", 0.8341, 0.1871, 0.6358], ["Ga", 0.0268, 0.6116, 0.7632], ["O", 0.1559, 0.1168, 0.9158], ["O", 0.9828, 0.9934, 0.9639], ["Ga", 0.6687, 0.5084, 0.9445], ["O", 0.6296, 0.9306, 0.7869], ["Ga", 0.253, 0.1256, 0.8336], ["O", 0.9672, 0.8762, 0.8523], ["O", 0.5092, 0.5096, 0.9659], ["O", 0.7676, 0.6601, 0.7304], ["O", 0.8496, 0.4947, 0.9166], ["O", 0.023, 0.5006, 0.6367], ["Ga", 0.8354, 0.5722, 0.7031], ["Ga", 0.0231, 0.9881, 0.8869], ["Ga", 0.671, 0.167, 0.6602], ["O", 0.8338, 0.8213, 0.679], ["O", 0.6438, 0.8108, 0.6345], ["O", 0.8898, 0.1142, 0.8214], ["O", 0.9925, 0.4829, 0.9633], ["Ga", 0.4931, 0.819, 0.6615], ["O", 0.8312, 0.8391, 0.7849], ["Ga", 0.8477, 0.3167, 0.9364], ["O", 0.3435, 0.662, 0.9643], ["Ga", 0.5045, 0.6673, 0.9458], ["O", 0.2157, 0.6432, 0.7568], ["O", 0.1671, 0.8487, 0.9631], ["Ga", 0.8967, 0.8322, 0.7482], ["Ga", 0.6133, 0.682, 0.7176], ["O", 0.7199, 0.799, 0.8354], ["O", 0.1319, 0.1655, 0.856], ["O", 0.0411, 0.0243, 0.744], ["Ga", 0.6287, 0.3327, 0.82], ["O", 0.4933, 0.9998, 0.6361], ["O", 0.1637, 0.6329, 0.9027], ["Ga", 0.6966, 0.3981, 0.8905], ["O", 0.5224, 0.4957, 0.6351], ["O", 0.9295, 0.5102, 0.73], ["Ga", 0.6958, 0.0782, 0.8171], ["O", 0.0045, 0.6816, 0.6811], ["Ga", 0.6942, 0.0051, 0.7501], ["Ga", 0.8115, 0.9759, 0.6864], ["O", 0.1617, 0.323, 0.9633], ["O", 0.6647, 0.3411, 0.9644], ["O", 0.3102, 0.0091, 0.8517], ["O", 0.3759, 0.0328, 0.9148], ["O", 0.0506, 0.7942, 0.7572], ["O", 0.8383, 0.6882, 0.6343], ["O", 0.8767, 0.9857, 0.9118], ["Ga", 0.201, 0.9846, 0.9344], ["O", 0.3296, 0.8247, 0.6816], ["O", 0.945, 0.6149, 0.8577], ["O", 0.4303, 0.57, 0.7316]]}, "definitions": "The barrier for holes is the channel's valence edge less the insulator's, and that for electrons is the insulator's conduction edge less the channel's. By our own rule, the glass's valence edge passes over one filled level for every 20 anions, which in oxides usually puts it 0.2 to 0.7 eV under the highest, and with nitrogen can put it further. Its conduction edge passes over up to as many empty levels that are spread over fewer than ten atoms.", "run_times": ["r²SCAN and HSE06 on the channel's crystal (8 atoms): 8 s on 16 vCPUs (Intel Xeon).", "melt, quench and vibrations of the glass with PET-MAD, 6 runs (125 atoms): 2,489 to 2,679 s each on 4 vCPUs (AMD EPYC).", "r²SCAN relaxation of the glass in the DFT code, 6 runs (125 atoms): 216 to 1,384 s each on 16 vCPUs (AMD EPYC, Intel Xeon).", "levels of the glass in the DFT code, once with HSE06 and twice with dielectric-dependent PBE0, 6 runs (125 atoms): 397 to 1,315 s each on 16 vCPUs (AMD EPYC, Intel Xeon).", "melt and quench of the insulator on the channel with PET-MAD, 10 runs (295 atoms): 1,410 to 2,205 s each on 16 vCPUs (AMD EPYC).", "r²SCAN relaxation of the stack in the DFT code, 10 runs (391 atoms): 212 to 518 s each on 16 vCPUs (Intel Xeon)."]}